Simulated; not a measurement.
{"material": "amorphous Ta₈₇Zr₁₃ oxide", "nominal_atomic_percent": {"O": 70.89, "Ta": 25.33, "Zr": 3.78}, "how_its_cells_were_made": "The learned potential PET-MAD-S 1.6 cooled 6 melts of about 102 atoms (starting temperature 4200 to 4400 K) at 91 to 97 K/ps, with its pressure corrected to DFT's, to 45% of their starting temperature, and then to 300 K in a few ps. VASP, in r²SCAN+rVV10 without spin, then relaxed each glass's atoms and volume at 0 K. Springs kept the hot anions from pairing. So fast a quench leaves more disorder than a real glass has, and the composition may really crystallise or unmix.", "cells": 6, "density": {"method": "The volume that VASP's r²SCAN+rVV10 gave after the learned potential's quench.", "known_error": "It was 4% from the measured density (root mean square) in 45 oxide glasses and dense films.", "g_per_cm3": 7.26}, "thermal_conductivity": {"method": "Calculated by the harmonic theory of Allen and Feldman, in r²SCAN+rVV10 without spin, by our plane-wave PAW DFT code. That relaxed each cell's atoms again at its volume, to 0.003 eV/Å, and found its force constants by perturbation theory, at 500 eV and Γ. They were interpolated to 4×4×4 wavevectors, with the long-ranged forces of the Born charges. A mode's diffusivity sums its couplings to the others by the heat flux, and we gave that sum's delta function a Gaussian's standard deviation of 1 to 1.1 meV, which is four spacings of the lower half of the modes. The modes have Bose–Einstein statistics, and the structure is frozen at every temperature. Anharmonicity, the long free paths of sound waves, any electrons' heat and a film's interfaces are left out.", "known_error": "It usually reads low, and it failed its check on films. For about 55 bulk oxide glasses at room temperature, it gave a median 0.8 of the measured value, and 0.65 to 1.1 for eight in ten. About a quarter of those were measured as diffusivities, which we multiplied by our own heat capacities. For 19 oxide and nitride films the median was 0.8 too, but that range was 0.5 to 1.6, and it predicted the changes between one laboratory's films no better than assuming none. In–Zn and In–Ga–Zn oxides read 0.45 to 0.75, and no oxide of Hf or Zr could be checked. Other temperatures are nearly unchecked, and the cold values can be much lower still, as Si₃N₄'s was at 100 K.", "numerical_tests": "In tests on three to fourteen oxide cells each, other k-points, a higher cutoff or HSE06 moved the value at 300 K by under 2%. Twice the atoms moved Al₂O₃'s by 2%, and SiO₂'s by −1 ± 8%. VASP's force constants, with our own sum, agreed within 3% in two cells.", "cautions": ["Some of these results are doubtful; see the notes after them."], "at_300_k_w_per_m_k": 0.693, "its_standard_error_over_the_cells": 0.01, "by_cell_at_300_k_w_per_m_k": {"1": 0.738, "2": 0.701, "3": 0.697, "4": 0.685, "5": 0.694, "6": 0.643}, "thermal_diffusivity_at_300_k_mm2_per_s": 0.314, "by_temperature_w_per_m_k": {"100 K": 0.363, "150 K": 0.487, "200 K": 0.577, "250 K": 0.643, "300 K": 0.693, "400 K": 0.759, "500 K": 0.799, "600 K": 0.823}, "notes_on_the_results": {"cautions": ["In cell 2, some interpolated modes away from Γ are imaginary, and are left out."]}}, "minimum_thermal_conductivity": {"method": "Cahill and Pohl's formula, for comparison, with the speeds of sound from Voigt's averages of VASP's r²SCAN+rVV10 elastic constants. For those a learned potential proposed how the ions follow a strain.", "known_error": "For about 75 oxides and nitrides, the value at 300 K was a median 1.0 times the measured one, and 0.7 to 1.6 for eight in ten. Such cells' Young's moduli average about a fifth under the measured ones, so the speeds are probably a tenth low.", "longitudinal_and_transverse_speeds_km_per_s": [3.99, 2.24], "at_300_k_w_per_m_k": 0.76, "at_high_temperature_w_per_m_k": 0.82}, "thermodynamics": {"method": "Our harmonic sums over the same r²SCAN+rVV10 modes of our DFT code, at constant volume.", "known_error": "They weren't checked against measurements. They leave out anharmonicity, expansion, the glass transition and the configurational entropy.", "heat_capacity_j_per_g_k": {"100 K": 0.132, "150 K": 0.194, "200 K": 0.241, "250 K": 0.277, "300 K": 0.304, "400 K": 0.34, "500 K": 0.362, "600 K": 0.375}, "vibrational_entropy_at_300_k_j_per_k_and_mole_of_atoms": 20.3, "zero_point_energy_mev_per_atom": 71.3}, "vibrations": {"method": "Our sums over the same harmonic r²SCAN+rVV10 modes and Allen–Feldman diffusivities of our DFT code, with the cells pooled. A participation ratio is 1 where all atoms share a mode's energy equally.", "known_error": "They weren't checked against measurements. In four cells of various glasses, VASP's wavenumbers agreed within about 5 cm⁻¹ (root mean square). So small a cell describes the lowest band poorly, and overstates a localised mode's participation ratio.", "columns": ["per cent of the modes", "their mean diffusivity in mm²/s", "per cent of the conductivity at 300 K", "their mean participation ratio at Γ", "per cent of the infrared intensity at Γ, by the Born charges of every cell"], "by_wavenumber_per_cm": {"0 to 100": [11.1, 0.514, 24.3, 0.25, 0.7], "100 to 200": [17.8, 0.339, 24.9, 0.36, 4.5], "200 to 300": [16.5, 0.29, 18.3, 0.38, 13.1], "300 to 400": [13.5, 0.269, 12.5, 0.35, 13.4], "400 to 500": [12.0, 0.204, 7.3, 0.26, 12.8], "500 to 600": [7.7, 0.203, 3.9, 0.17, 17.2], "600 to 700": [8.5, 0.24, 4.1, 0.2, 21.8], "700 to 800": [4.1, 0.228, 1.6, 0.2, 9.9], "800 to 900": [4.2, 0.403, 2.1, 0.23, 3.7], "900 to 1000": [4.0, 0.235, 0.9, 0.14, 2.5], "1000 to 1100": [0.5, 0.074, 0.0, 0.05, 0.3]}}, "dielectric_response": {"method": "Perturbation theory in r²SCAN+rVV10 by our DFT code, on a shifted 2×2×2 mesh, with the ions' part from the harmonic modes at Γ. One soft mode can dominate that part in a cell, so these are medians over every cell.", "known_error": "These weren't themselves checked against measurements. In 356 oxide cells both constants were a median 2% above those of a method in VASP, whose static constant erred by about 25% against measured oxides. That one was 1.6 to 1.8 times too high for five of nine films with much La or Zr, and only 0.4 to 0.6 of the four highest measured constants, those of Nb₂O₅, SrTa₂O₆, LaLuO₃ and a bismuth borate.", "electronic_dielectric_constant": 4.26, "static_dielectric_constant": 19.8, "mean_born_charges_e": {"O": -2.5, "Ta": 6.15, "Zr": 5.62}}, "run_times": ["r²SCAN+rVV10 relaxation, perturbation theory with a field and Allen–Feldman sums in our DFT code, 6 runs (100 to 103 atoms): 628 to 698 s each on 16 vCPUs (AMD EPYC)."]}